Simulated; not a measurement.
{"formula": "CuFe2InSe4", "space_group": "I-42m", "property": "magnetic ordering temperature, exchange couplings and magnons", "method": {"name": "r²SCAN linear response, with a classical Monte Carlo", "program": "The DFT code and UppASD 6.0.2", "known_error": "On insulators it came within a fifth of the measured ordering temperature for 10 of 16 in our first test, but within a quarter for only 3 of 11 in a second, where it gave 0.5 to 5 times the measured one."}, "notes": ["The spins are turned slightly, with all the electrons free to relax, and the energy is mapped on E = −Σ J e·e over pairs of unit vectors, so a positive J favours parallel spins.", "The magnons are from linear spin-wave theory without anisotropy.", "The response is on a k-mesh of 147 points, with 92 empty bands and a smearing of 0.05 eV.", "The Curie–Weiss temperature is much rougher than an ordering temperature, and can have the wrong sign where couplings compete.", "A coupling's neighbours are the number of such pairs that an atom of its first site has, on average.", "With the same couplings, quantum spins S would have mean-field and Curie–Weiss temperatures (S + 1)/S times as large as these classical ones.", "For Cr, Mn, Fe and Ni, r²SCAN's couplings are about 1.1 to 1.7 times too strong (judging by Alaei et al., arXiv:2504.15764). Classical spins order too low, which partly hides that in the temperature.", "The remaining notes are on the crystal's structure and ground state.", "r²SCAN's large moments can open a gap in a chalcogenide or pnictide of Fe, Co or Ni that is really a metal, as FeSe is, though a real gap may also be over twice as wide.", "r²SCAN can choose the wrong magnetic order, or give one to a crystal that really has none."], "caution": "Some of these results are doubtful; see the notes after them.", "structure": {"cell": {"a": 5.681, "c": 11.637}, "sites": [["Cu", "2a", 0, 0, 0], ["Fe", "4d", 0, 0.5, 0.25], ["In", "2b", 0, 0, 0.5], ["Se", "8i", 0.2344, 0.2344, 0.1293]], "relaxed_in": "r²SCAN", "starting_structure": "a calculated one from the Materials Project"}, "values": {"neel_temperature_K": 280, "mean_field_temperature_K": 490, "curie_weiss_temperature_K": -512, "model_keeps_the_order": true, "magnon_bandwidth_meV": 68, "fastest_magnon_speed_km_per_s": 30, "slowest_magnon_speed_km_per_s": 11, "mean_spins_with_what_they_induce_μB": {"Fe": 3.74}, "chief_couplings": [{"pair": "Fe–Fe", "distance_Å": 4.02, "neighbours": 4, "spins": "opposed", "J_meV": -30.9}, {"pair": "Fe–Fe", "distance_Å": 7.07, "neighbours": 8, "spins": "parallel", "J_meV": -0.24}, {"pair": "Fe–Fe", "distance_Å": 8.13, "neighbours": 4, "spins": "opposed", "J_meV": -1.4}, {"pair": "Fe–Fe", "distance_Å": 8.13, "neighbours": 4, "spins": "opposed", "J_meV": 0.0}]}, "ground_state": {"method": "r²SCAN", "program": "dft", "energy_above_hull_meV_per_atom": 55, "magnetic_order": "antiferromagnetic"}, "notes_on_the_results": {"notes": ["In this calculation it is an insulator. That is judged on a k-mesh, between whose points so narrow a gap may close.", "All of one atom's couplings add up to: Fe +127 meV. In such a sum each counts as positive where it favours this order. The model fades them out between 7 and 14 Å, and each sum is of the faded ones, though the chief couplings are given whole. In the model, parallel spins lie 129 meV per spin above this order, with the structure held.", "In the model this order is stable against every small turn, so no spiral, canting or other order lies lower."]}, "run_times": {"this_property": ["r²SCAN single point (8 atoms, 75 k-points, spin-polarised, light settings): 10 s on 4 vCPUs (AMD EPYC).", "r²SCAN single point with exchange couplings (8 atoms, 147 k-points, spin-polarised): 2.0 min on 16 vCPUs (AMD EPYC).", "UppASD, classical Heisenberg Monte Carlo temperature scan with the model's ground state and spin waves (2 spins and 128 couplings per cell, supercells of some thousands of spins): 29 s on 16 vCPUs (AMD EPYC).", "Together these used 40 vCPU-minutes."]}}